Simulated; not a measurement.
{"formula": "Ta5CrMn4", "space_group": "P4/mmm", "property": "electric field gradients and quadrupole couplings", "method": {"name": "r²SCAN", "program": "dft", "known_error": "In our tests on 74 crystals, none a known magnet or with a U, 83 quadrupole couplings lay typically 10% from the measured ones, but small ones can be far off, and in four salts with nearly degenerate d orbitals Fe's Mössbauer splittings were mostly 1.6 to 3 times too large."}, "notes": ["The gradients are for atoms at rest. Vzz is the tensor's principal value of largest size. A coupling is the size of eQVzz/h, for the isotope's tabulated quadrupole moment Q (Stone, IAEA, INDC(NDS)-0833, 2021). A site's number counts its element's sites in the structure's order.", "Spin–orbit coupling is left out, which can move the gradients at and beside Ta. In our tests it moved some heavy elements' by next to nothing, and Bi's in Bi₂Se₃ by over half.", "The gradients are those of the magnetic state, whose order, uneven filling of the orbitals or slight distortion can give a site a gradient or an asymmetry that the structure's symmetry forbids. Where it makes a site's atoms differ, the largest is given. An NQR line leaves out the hyperfine field of that order, which would split it.", "The remaining notes are on the crystal's structure and ground state.", "r²SCAN puts the magnetic metals Cr, Fe and Co too low in energy beside many of their compounds, so one that has been made can seem unstable, most of all where that element is among its competing phases.", "r²SCAN can give a metal moments that are too large, or that the real one lacks, and can choose the wrong order."], "caution": "Some of these results are doubtful; see the notes after them.", "structure": {"cell": {"a": 3.052, "c": 15.306}, "sites": [["Ta", "1a", 0, 0, 0], ["Ta", "2g", 0, 0, 0.1988], ["Ta", "2g", 0, 0, 0.3976], ["Cr", "1d", 0.5, 0.5, 0.5], ["Mn", "2h", 0.5, 0.5, 0.0992], ["Mn", "2h", 0.5, 0.5, 0.2977]], "relaxed_in": "r²SCAN", "starting_structure": "a calculated one from the Alexandria database"}, "values": {"sites": {"Ta1": {"Vzz_1e21_V_per_m2": null}, "Ta2": {"Vzz_1e21_V_per_m2": null}, "Ta3": {"Vzz_1e21_V_per_m2": 0.23, "asymmetry": 0.0, "isotope": "181Ta", "quadrupole_coupling_size_MHz": 17.3, "highest_NQR_line_MHz": 3.71}, "Cr": {"Vzz_1e21_V_per_m2": 1.52, "asymmetry": 0.0, "isotope": "53Cr", "quadrupole_coupling_size_MHz": 5.5, "highest_NQR_line_MHz": 2.75}, "Mn1": {"Vzz_1e21_V_per_m2": -0.21, "asymmetry": 0.0, "Vzz_axis": "along c", "isotope": "55Mn", "quadrupole_coupling_size_MHz": 1.67, "highest_NQR_line_MHz": 0.501}, "Mn2": {"Vzz_1e21_V_per_m2": -0.51, "asymmetry": 0.0, "Vzz_axis": "along c", "isotope": "55Mn", "quadrupole_coupling_size_MHz": 4.09, "highest_NQR_line_MHz": 1.23}}}, "ground_state": {"method": "r²SCAN", "program": "dft", "energy_above_hull_meV_per_atom": 17, "magnetic_order": "ferromagnetic"}, "notes_on_the_results": {"notes": ["In 10²¹ V/m², Vzz comes out as −0.03 (asymmetry 0.00) at Ta1 and −0.12 (asymmetry 0.00) at Ta2. That isn't given as a value, since it changes much with the k-points.", "At Mn1, a coarser mesh of k-points changes the gradient by 6%.", "By Löwdin's projections, Mn1's d orbitals hold 5.99 electrons, and dxy + dx²−y² − (dxz + dyz)/2 − dz² is 0.00, with z along the axis of Vzz; Mn2's d orbitals hold 5.98 electrons, and dxy + dx²−y² − (dxz + dyz)/2 − dz² is 0.00, with z along the axis of Vzz. These counts move charge from anions to cations, so they compare only between sites with like neighbours, and to about 0.03 electron. A positive imbalance makes Vzz more positive, but uneven p orbitals, which aren't counted, often outweigh it.", "At Ta3 and Cr, a coarser mesh of k-points may change the gradient by up to a quarter, or by 0.04 × 10²¹ V/m² where it is small."]}, "run_times": {"this_property": ["r²SCAN single point with electric field gradients, 2 runs (10 atoms, spin-polarised): 56 s (1,350 k-points) and 88 s (2,888 k-points) on 16 vCPUs (AMD EPYC).", "r²SCAN single point (10 atoms, 676 k-points, spin-polarised): 38 s on 16 vCPUs (AMD EPYC).", "Together these used 49 vCPU-minutes."]}}